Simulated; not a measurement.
{"formula": "GaP", "space_group": "F-43m", "property": "point defect", "of": {"defect": "Ga on P's site"}, "method": {"name": "r²SCAN supercell at one k-point, searched from several starting structures in PBEsol, corrected for its size, and set against HSE06's band edges, with the energies of the states that are stable or nearly so from a larger supercell of 128 atoms", "program": "VASP 6.6.1, with our DFT code for the band edges and the permittivity, and pydefect 0.10.1 for the correction", "known_error": "This sort of defect wasn't checked systematically, but donors' levels deeper than 0.1 eV were 0.4 eV from measured ones on average, and anion vacancies' 0.6 eV; formation energies were 0.5 eV off for Schottky and Frenkel pairs, nearly all in halides, and a like calculation of neutral oxygen vacancies was 0.8 eV off; those tests had no larger supercell."}, "notes": ["The remaining notes are on the crystal's structure and ground state.", "The gap in r²SCAN is typically 20 to 30% too narrow, by our tests."], "caution": "Some of these results are doubtful; see the notes after them.", "structure": {"cell": {"a": 5.452}, "sites": [["Ga", "4a", 0, 0, 0], ["P", "4c", 0.25, 0.25, 0.25]], "relaxed_in": "r²SCAN", "starting_structure": "a measured one from the Crystallography Open Database"}, "values": {"host_band_gap_eV": 2.27, "stable_charges": [2, 1, 0, -1, -2], "transition_levels": [{"charges": "+2/+1", "above_valence_band_eV": 0.06, "below_conduction_band_eV": 2.21}, {"charges": "+1/0", "above_valence_band_eV": 0.46, "below_conduction_band_eV": 1.81}, {"charges": "0/-1", "above_valence_band_eV": 0.86, "below_conduction_band_eV": 1.41}, {"charges": "-1/-2", "above_valence_band_eV": 1.4, "below_conduction_band_eV": 0.86}], "formation_energy_with_fermi_level_at_valence_band_top_eV": {"+2": 1.42, "+1": 1.47, "0": 1.94, "-1": 2.79, "-2": 4.19}, "formation_energy_with_fermi_level_in_mid_gap_eV": 1.66, "growth_for_these_energies": {"favours_the_defect": "most", "chemical_potentials_from_elements_at_0_K_eV": {"Ga": 0.0, "P": -1.05}, "in_equilibrium_with": ["elemental Ga"]}, "opposite_growth": {"chemical_potentials_from_elements_at_0_K_eV": {"Ga": -1.05, "P": 0.0}, "in_equilibrium_with": ["elemental P"], "adds_to_formation_energy_eV": 2.1}, "unpaired_electrons": {"+2": 0, "+1": 1, "0": 0, "-1": 1, "-2": 0}, "capture_of_a_carrier": {"charge_before": -2, "captures": "hole", "zero_phonon_line_eV": 1.4, "relaxation_energy_eV": 0.21, "mean_phonon_energy_meV": 31, "huang_rhys_factor": 6.8, "classical_barrier_to_nonradiative_capture_eV": 1.66, "emission_peak_if_radiative_eV": 1.19, "emission_width_at_300_K_eV": 0.26}}, "ground_state": {"method": "r²SCAN", "program": "our DFT code", "energy_above_hull_meV_per_atom": 0, "magnetic_order": "none"}, "notes_on_the_results": {"notes": ["Charges from +2 to −2 were calculated, in a supercell of 54 atoms whose images lie 11.6 Å apart. There, at one mean-value k-point, away from Γ, VASP relaxed 14 defect structures with PBEsol, and then, with r²SCAN, the best at each charge that the defect held. A relaxation stops, often at its first step in the second functional, once it is predicted to gain under 4 meV more in the first or 8 meV in the second, and that gain is counted. One that runs out of steps may have up to 50 meV left. The size correction (after Kumagai and Oba) uses a static permittivity of 11.4.", "Aligned by the mean electrostatic potential, HSE06's valence-band top lies 0.25 eV below r²SCAN's, and its conduction-band bottom 0.16 eV above r²SCAN's, whose gap is 1.85 eV with the supercell's settings. Unless it is said below, a deep level stays put while those edges move, so its depth changes by that edge's shift.", "With r²SCAN, VASP also relaxed the states that are stable or nearly so in a larger supercell, of 128 atoms whose images lie 15.4 Å apart, and corrected them likewise. That changed their energies by +0.26 eV at +2, +0.26 eV at +1, +0.22 eV at 0, +0.09 eV at −1 and −0.07 eV at −2. The results include those changes, while the structures, the relaxation that follows a capture and any other state's energy are the first cell's. Counting from the valence-band top, the first cell alone gave (+2/+1) at 0.07 eV; (+1/0) at 0.49 eV; (0/−1) at 0.99 eV; (−1/−2) at 1.56 eV. A still larger cell might move (0/−1) and (−1/−2) by up to as much again, either way.", "At a charge of −2, it has 4 Ga at 2.32 Å, where P had 4 Ga at 2.36 Å. At a charge of −1, with one unpaired electron and 75% of the atoms' spin on three Ga and two P, it has 4 Ga at 2.32 to 2.40 Å, where P had 4 Ga at 2.36 Å. At a charge of 0, it has 4 Ga at 2.32 to 2.53 Å, where P had 4 Ga at 2.36 Å. At a charge of +1, with one unpaired electron, it has 4 Ga at 2.37 to 2.66 Å, where P had 4 Ga at 2.36 Å. At a charge of +2, it has 4 Ga at 2.40 to 2.86 Å, where P had 4 Ga at 2.36 Å.", "At a charge of −2 the defect can capture a hole from the valence-band top, which frees 1.40 eV. The atoms then move, by 1.7 amu^½ Å in mass-weighted distance, and give 0.21 eV to phonons, so the emission peaks at 1.19 eV. Of that relaxation, 0.03 eV is the correction for the cell's size, mostly for the ions' polarisation beyond it. The motion and its forces are only those within the cell. By the forces that set off that motion, the phonons' mean energy is 31 meV, and so the Huang–Rhys factor is 6.8. That makes the band 0.19 eV wide at half its height in the cold, and 0.26 eV at 300 K. The two states' parabolas cross 1.7 eV up, which is the classical barrier to capture without light. Any error in HSE06's gap passes into these energies. Stiff modes rule the phonons' mean energy, so the Huang–Rhys factor is a lower bound. In our tests in GaN, this method's emission peaks were 0.15 to 0.9 eV too low.", "That near the valence-band top, and at so high a charge, (+2/+1) may not lie in the gap at all, given the error of the correction for the cell's size.", "These further numbers aren't settled. At a charge of −1 the search for a trapped hole found one that is bound by 1.58 eV, but only 23% of it lies on its leading atom. The distortion that traps the hole costs 0.27 eV, so that its light would peak at 0.41 eV.", "With the Fermi level less than 0.17 eV below the conduction-band bottom its energy is below zero, so it would form until it had pushed the Fermi level back.", "The level (+2/+1) lies inside r²SCAN's own valence band, and would leave the gap if it moved with that edge to HSE06's. Only the nearest neighbours are listed, so longer bonds may be left out."]}, "run_times": {"this_property": ["Our DFT code, r²SCAN single point (2 atoms, 6×6×6 k-mesh): 5 s on 4 vCPUs (Intel Xeon).", "Our DFT code, HSE06 single point with band energies (2 atoms, 6×6×6 k-mesh, bands at 2 k-points): 8 s on 16 vCPUs (AMD EPYC).", "Our DFT code, r²SCAN single point with band energies (2 atoms, 432 k-points, bands at 4 k-points): 2 s on 4 vCPUs (AMD EPYC 9R45).", "Our DFT code, r²SCAN DFPT Γ-point phonons, permittivity and Born charges with their ground state (2 atoms, 7×7×7 k-mesh, 12×12×12 k-mesh for the density and further k-points of its own for the field's response): 9 s on 4 vCPUs (Intel Xeon 6975P-C).", "pydefect, finite-size charge corrections, 26 runs: 1 to 4 s each on 4 vCPUs, summing to 63 s.", "Its runs, timed or not, include those on the perfect crystal, and any on an element, but not those behind its hull of competing phases."]}}